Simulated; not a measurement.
{"formula": "Y6Ir5Cu", "space_group": "Immm", "property": "electric field gradients and quadrupole couplings", "method": {"name": "r²SCAN", "program": "dft", "known_error": "In our tests on 74 crystals, 83 quadrupole couplings of various elements lay typically 10% from the measured ones, and within 25% four times in five, though small ones can be far off."}, "notes": ["Spin–orbit coupling is left out, which can move the gradients at and beside Ir. In our tests it moved some heavy elements' by next to nothing, and Bi's in Bi₂Se₃ by over half."], "caution": "Some of these results are doubtful; see the notes after them.", "values": {"sites": null}, "structure": {"cell": {"a": 4.874, "b": 6.732, "c": 14.651}, "sites": [["Y", "4g", 0, 0.248, 0], ["Y", "8l", 0, 0.2507, 0.3322], ["Ir", "2b", 0, 0.5, 0.5], ["Ir", "4i", 0, 0, 0.1664], ["Ir", "4j", 0.5, 0, 0.3346], ["Cu", "2c", 0.5, 0.5, 0]], "relaxed_in": "r²SCAN", "starting_structure": "a calculated one from the Alexandria database"}, "ground_state": {"method": "r²SCAN", "program": "dft", "energy_above_hull_meV_per_atom": 14, "magnetic_order": "none"}, "notes_on_the_results": {"notes": ["The gradients are for atoms at rest. Vzz is the tensor's principal value of largest size, in 10²¹ V/m², and η its asymmetry. C_Q is the size of eQVzz/h, for ¹⁹¹Ir, which has spin 3/2 and Q = +816 mb (Stone, IAEA, INDC(NDS)-0833, 2021). A site's number counts its element's sites in the structure's order. None is given as a value, since a gradient at Ir didn't settle.", "The gradient at Ir1 didn't settle, since its Vzz of about −1.17 changes by 0.64 on a coarser mesh of k-points.", "At Ir2, Vzz = −3.50 along b and η = 0.21, so ¹⁹¹Ir has C_Q = 69.1 MHz and its NQR line at 34.8 MHz.", "At Ir3, Vzz = −3.53 along b and η = 0.70, so ¹⁹¹Ir has C_Q = 69.7 MHz and its NQR line at 37.5 MHz. A coarser mesh of k-points changes it by 6%.", "By Löwdin's projections, Ir2's d orbitals hold 8.15 electrons, and dxy + dx²−y² − (dxz + dyz)/2 − dz² is +0.04, with z along the axis of Vzz; Ir3's d orbitals hold 8.15 electrons, and dxy + dx²−y² − (dxz + dyz)/2 − dz² is +0.06, with z along the axis of Vzz. These counts move charge from anions to cations, so they compare only between sites with like neighbours, and to about 0.03 electron. A positive imbalance makes Vzz more positive, but uneven p orbitals, which aren't counted, often outweigh it.", "Vzz at other sites: Y1 −3.84, Y2 +2.88, Cu −0.18. Vzz at Cu is unsure, since it changes much with the k-points.", "At another element's site that isn't called unsure, a coarser mesh of k-points may change the gradient by up to a quarter, or by 0.04 × 10²¹ V/m² where it is small."]}, "run_times": {"this_property": ["r²SCAN single point with electric field gradients, 2 runs (12 atoms, 800 eV cutoff): 31 s (432 k-points) and 98 s (960 k-points) on 16 vCPUs (AMD EPYC).", "r²SCAN single point (12 atoms, 432 k-points): 18 s on 16 vCPUs (AMD EPYC).", "Together these used 39 vCPU-minutes."]}}